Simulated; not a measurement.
{"formula": "HfZrO4", "space_group": "P-4m2", "property": "point defect", "of": {"defect": "interstitial Zr"}, "method": {"name": "r²SCAN supercell at one k-point, searched from several starting structures in PBEsol, corrected for its size, and set against HSE06's band edges", "program": "VASP 6.6.1, with our DFT code for the band edges and the permittivity, and pydefect 0.10.1 for the correction", "known_error": "This sort of defect wasn't checked systematically, but donors' levels deeper than 0.1 eV were 0.4 eV from measured ones on average, and anion vacancies' 0.6 eV; formation energies were 0.5 eV off for Schottky and Frenkel pairs, nearly all in halides, and a like calculation of neutral oxygen vacancies was 0.8 eV off."}, "notes": ["Charges from +4 to 0 were calculated, in a supercell of 60 atoms whose images lie 9.6 Å apart. There, at one mean-value k-point, away from Γ, VASP relaxed twelve defect structures with PBEsol, and then, with r²SCAN, the best at each charge that the defect held. A relaxation stops, often at its first step in the second functional, once it is predicted to gain under 4 meV more in the first or 8 meV in the second, and that gain is counted. One that runs out of steps may have up to 50 meV left. The size correction (after Kumagai and Oba) uses a static permittivity of 17 to 104 by axis.", "The remaining notes are on the crystal's structure and ground state.", "The gap in r²SCAN is typically 20 to 30% too narrow, by our tests."], "caution": "Some of these results are doubtful; see the notes after them.", "values": {"host_band_gap_eV": 5.96, "stable_charges": [4, 3, 2, 1, 0], "further_charges_may_be_stable": true, "transition_levels": [{"charges": "+4/+3", "above_valence_band_eV": 3.37, "below_conduction_band_eV": 2.59}, {"charges": "+3/+2", "above_valence_band_eV": 3.38, "below_conduction_band_eV": 2.58}, {"charges": "+2/+1", "above_valence_band_eV": 4.24, "below_conduction_band_eV": 1.71}, {"charges": "+1/0", "above_valence_band_eV": 4.36, "below_conduction_band_eV": 1.6}], "formation_energy_with_fermi_level_at_valence_band_top_eV": {"+4": -11.55, "+3": -8.18, "+2": -4.8, "+1": -0.56, "0": 3.8}, "formation_energy_with_fermi_level_in_mid_gap_eV": 0.37, "growth_for_these_energies": {"favours_the_defect": "most", "chemical_potentials_from_elements_at_0_K_eV": {"Zr": -0.4}, "in_equilibrium_with": ["the phases into which the crystal would decompose, in its place", "solid HfO₂ from the Materials Project", "solid ZrO (structure by analogy)"]}, "opposite_growth": {"chemical_potentials_from_elements_at_0_K_eV": {"Zr": -9.03}, "in_equilibrium_with": ["the phases into which the crystal would decompose, in its place", "O₂ gas at 1000 K and 1 bar", "solid HfO₂ from the Materials Project"], "adds_to_formation_energy_eV": 8.63}, "unpaired_electrons": {"+4": 0, "+3": 1, "+2": 0, "+1": 1, "0": 0}, "capture_of_a_carrier": {"charge_before": 3, "captures": "hole", "zero_phonon_line_eV": 3.37, "relaxation_energy_eV": 1.06, "mean_phonon_energy_meV": null, "huang_rhys_factor": null, "classical_barrier_to_nonradiative_capture_eV": null, "emission_peak_if_radiative_eV": 2.31, "emission_width_at_300_K_eV": 0.62}}, "structure": {"cell": {"a": 3.589, "c": 5.215}, "sites": [["Hf", "1a", 0, 0, 0], ["Zr", "1c", 0.5, 0.5, 0.5], ["O", "2g", 0, 0.5, 0.1951], ["O", "2g", 0, 0.5, 0.6979]], "relaxed_in": "r²SCAN", "starting_structure": "an ordered model of a disordered alloy, made by putting other elements into a structure from the Materials Project or the Crystallography Open Database and relaxing it with the learned potential PET-OMat"}, "ground_state": {"method": "r²SCAN", "program": "our DFT code", "energy_above_hull_meV_per_atom": 38, "magnetic_order": "none"}, "notes_on_the_results": {"notes": ["Aligned by the mean electrostatic potential, HSE06's valence-band top lies 0.69 eV below r²SCAN's, and its conduction-band bottom 0.43 eV above r²SCAN's, whose gap is 4.84 eV with the supercell's settings. These values leave out spin–orbit coupling, which hardly changes the ground state's gap. Unless it is said below, a deep level stays put while those edges move, so its depth changes by that edge's shift.", "At a charge of +4, it has 8 O at 2.06 to 2.31 Å. At a charge of +3, with one unpaired electron and 50% of the atoms' spin on one Zr, it has 8 O at 2.18 to 2.26 Å. At a charge of +2, it has 8 O at 2.22 to 2.27 Å. At a charge of +1, with one unpaired electron and 49% of the atoms' spin on one Zr, it has 8 O at 2.23 to 2.32 Å. At a charge of 0, it has 8 O at 2.24 to 2.33 Å and 4 Zr at 2.72 Å.", "These energies put the crystal 38 meV per atom above its competing phases of other formulas, so it is taken as level with them, which narrows the chemical potentials' range or fixes them. From its element at 0 K, whatever else that would form, it costs 0.39 eV less.", "At a charge of +3 the defect can capture a hole from the valence-band top, which frees 3.37 eV. The atoms then rearrange, by 39.0 amu^½ Å in mass-weighted distance, and give 1.06 eV to phonons, so the emission peaks at 2.31 eV. Of that relaxation, 0.21 eV is the correction for the cell's size, mostly for the ions' polarisation beyond it. The motion and its forces are only those within the cell. An atom moves by 1.5 Å or more, so that distance is too long if a like site lies nearer. By the forces that set off that motion, the phonons' mean energy is 48 meV, and so the Huang–Rhys factor is 22. That makes the band 0.53 eV wide at half its height in the cold, and 0.62 eV at 300 K. The two states' parabolas cross 1.3 eV up, which is the classical barrier to capture without light. Any error in HSE06's gap passes into these energies. One pair of parabolas doesn't describe so long a move, so the phonons' energy, the Huang–Rhys factor and the barrier can't be trusted. The hole is taken from its band's edge, though by this method it first traps itself in this crystal, by 0.71 eV, which would lower the zero-phonon line by as much. In our tests in GaN, this method's emission peaks were 0.15 to 0.9 eV too low.", "Where Zr has a partly filled d or f shell, its levels are less sure, since r²SCAN misplaces such a shell. No run was made at a negative charge, since the search stops where PBEsol shows no level of the defect's own for more electrons, so such a state isn't ruled out.", "O₂ is taken as no richer than at 1000 K and 1 bar, and all else is at 0 K. With the Fermi level less than 2.89 eV above the valence-band top its energy is below zero, so it would form until it had pushed the Fermi level back.", "The size correction reaches 2.6 eV, so the energy at a charge of +4 and +3 is less sure. The charges +3 and +1 are stable by 0.06 eV at most, which is within this method's error, so they may not all be stable. Each charge's spin was chosen in PBEsol, at a k-point that splits degenerate levels, so a higher one may be the true one. Only its likeliest places were calculated, so a lower one may have been missed. Only the nearest neighbours are listed, so longer bonds may be left out. HSE06 often makes so wide a gap too narrow, by a few tenths of an eV or, in the widest, by over 2 eV, so levels may lie further from one edge or both than is given, and one just inside the true gap may be missed. The edges' error also passes into the formation energies of charged states, and of those with a shallow or localised carrier."]}, "run_times": {"this_property": ["Our DFT code, r²SCAN single point (6 atoms, 150 k-points): 4 s on 4 vCPUs (AMD EPYC).", "Our DFT code, HSE06 single point with band energies (6 atoms, 72 k-points, bands at 2 k-points): 11 s on 16 vCPUs (AMD EPYC).", "Our DFT code, r²SCAN single point with band energies (6 atoms, 256 k-points, bands at 4 k-points): 5 s on 4 vCPUs (AMD EPYC).", "Our DFT code, r²SCAN DFPT Γ-point phonons, permittivity and Born charges with their ground state (6 atoms, 150 k-points, further k-points of its own for the field's response): 18 s on 4 vCPUs (AMD EPYC).", "pydefect, finite-size charge corrections, 16 runs: 2 s each on 4 vCPUs, summing to 32 s.", "Its runs, timed or not, include those on the perfect crystal, and any on an element, but not those behind its hull of competing phases."]}}